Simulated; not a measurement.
{"formula": "TaVO5", "space_group": "P4/n", "property": "spin–orbit splittings at the band edges", "method": {"name": "r²SCAN with spin–orbit coupling", "program": "dft", "known_error": "In our tests on 11 semiconductors with no atom heavier than tellurium, r²SCAN's split-off energies were typically 5% under the measured ones (in Carrier and Wei, arXiv:cond-mat/0403409), while its gaps are usually too narrow, and its spin splittings have had only one test against measurement (Sakano et al., arXiv:1205.3005)."}, "notes": ["The bands, and so the gap, were made self-consistent with spin–orbit coupling, with no atom moved.", "The crystal has an inversion, which with time reversal keeps every level twofold, so no band's spins are split.", "The remaining notes are on the crystal's structure and ground state.", "In our tests on thirteen oxides of pentavalent V, the gap in r²SCAN was from 13% narrower than the measured one to 30% wider, and more often wider."], "structure": {"origin_choice": 2, "cell": {"a": 6.749, "c": 3.989}, "sites": [["Ta", "2c", 0.25, 0.25, 0.2886], ["V", "2a", 0.25, 0.75, 0], ["O", "2c", 0.25, 0.25, 0.7442], ["O", "8g", 0.0417, 0.719, 0.7636]], "relaxed_in": "r²SCAN", "starting_structure": "a calculated one from the Open Quantum Materials Database"}, "values": {"r²SCAN_gap_without_the_coupling_eV": 2.3, "r²SCAN_gap_with_the_coupling_eV": 2.3, "valence_top_at": "Z", "conduction_bottom_at": "Γ", "valence_spin_splitting_meV": 0, "valence_spin_splitting_coefficient_α_eV_Å": 0, "conduction_spin_splitting_meV": 0, "conduction_spin_splitting_coefficient_α_eV_Å": 0}, "ground_state": {"method": "r²SCAN", "program": "dft", "energy_above_hull_meV_per_atom": 26, "magnetic_order": "none"}, "notes_on_the_results": {"notes": ["Without the coupling, neither edge is a threefold level that lies clear of the other bands, so no split-off energy is given.", "The remaining notes are on the crystal's structure and ground state.", "The crystal lies 26 meV per atom above another structure of this formula, a measured one (COD 1001386) in space group Pnma."]}, "run_times": {"this_property": ["r²SCAN+SOC single point with band energies (14 atoms, 48 k-points, with a search for the band edges over many further k-points): 8 s on 16 vCPUs (AMD EPYC)."]}}